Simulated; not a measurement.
{"property": "how strain changes a hop's barrier", "host": "zinc-blende InP", "formula": "InP", "defect": "Al on a site of In paired with a vacancy of In", "symbol": "Al_In–v_In", "method": "Plane-wave PAW DFT, in a supercell of 256 sites with one k-point away from Γ, Gaussian smearing of 0.01 eV and no symmetry, at 0 K and without vibrations, dispersion or spin–orbit coupling. The starts are the lowest form and the highest saddle of the lowest path for long-range travel that a search with elastic bands had found in r²SCAN, without strain and with an older build. That path keeps the vacancy within 5.8 Å of the guest. r²SCAN relaxed the atoms to 0.005 eV/Å without strain, and to 0.01 at each strain of the series. The saddle, to twice those forces, came from a minimum-mode search that tested its curvature and order once but not its ends, and was mostly followed by relaxations across that mode and our own Newton steps along it. HSE06 and PBEsol each moved the atoms again, without strain. Each method has its own lattice and elastic constants, and its cutoff's middle is 450 eV in r²SCAN, 390 eV in HSE06 and 390 eV in PBEsol. Each relaxed cell was searched for lower electronic states. A strained one starts from the unstrained structure and magnetic order, so another form may come lower under strain. Dipoles come from the stress less the perfect supercell's, averaged over the defect's own symmetry. Charged formation energies have Kumagai and Oba's correction, with r²SCAN's static permittivity and its slope in the strain. Their dipoles take the band edge's own slope, in place of the program's estimated offset. A barrier is a plain difference of energies.", "known_error": "This kind missed its check against measurements. The main methods missed five measured migration volumes, all small, by 93% of their mean size on average. Only one was in a host with a gap, germanium, where r²SCAN has the right sign but over twice the size. No saddle's anisotropy was checked. A migration volume can depend on the supercell's size, mostly in oxides and Ge. In r²SCAN a larger supercell changed 13 of 77 migration volumes by over 10% and 0.5 Å³, with a median of 19% among those. Ten of them were among the 32 in oxides, and two among the five in Ge.", "definitions": "Strain and stress are positive in tension. The conventional cell's a lies along x and its b in the plane of x and y, and tensors are listed as xx, yy, zz, yz, xz and xy. The elastic dipole is minus the formation energy's slope in the strain, with the atoms' chemical potentials fixed. The relaxation volume is that energy's slope in the pressure, where 1 Å³ is 6.24 meV/GPa. It's the crystal's change of volume at a fixed number of sites. An atom's listed neighbours are only its nearest, and may leave out bonds that are over about a tenth longer. So these volumes and the series leave out the new site that a vacancy's atom may take elsewhere, which its formation volume and enthalpy would include. A charged defect's values depend on where its electrons go, and have the Fermi level tied to the valence band's top unless they name the conduction band. Where a strain splits either edge, dipoles and slopes take its mean. The barrier is the saddle's energy over the lowest form's, which needn't lie beside it, and leaves out the defect's formation. The migration dipole is the saddle's less the mean over the lowest form's orientations, and a positive migration volume means that pressure raises the barrier. Under biaxial strain the crystal is a film on the named plane with a free face, and under uniaxial stress a bar along the named direction with free sides, both by linear elasticity. Slopes are for the printed orientation under each equivalent plane or direction. The series takes at each sign the one that lowers the energy most, as if the defect could turn, and does so for the form and the saddle separately, so it gives the easiest copy of this hop, which needn't be enough for long-range travel. The barrier's slopes hold only while a strain splits the lowest form's orientations by less than kT.", "notes": ["This charge needn't be the stable one at a given Fermi level."], "host_crystal": {"space_group": "F-43m", "a_b_c_Å": {"r²SCAN": [5.907, 5.907, 5.907], "HSE06": [5.902, 5.902, 5.902], "PBEsol": [5.878, 5.878, 5.878]}, "volume_per_atom_Å3": {"r²SCAN": 25.76, "HSE06": 25.7, "PBEsol": 25.39}, "bulk_modulus_GPa": {"r²SCAN": 68, "HSE06": 69, "PBEsol": 67}, "elastic_constants_in_r²SCAN_GPa": {"C11": 98, "C12": 53, "C44": 46}, "band_gap_eV": {"r²SCAN": 1.03, "HSE06": 1.36, "PBEsol": 0.57}, "gap_under_pressure_meV_per_GPa": {"r²SCAN": 85.5, "HSE06": 88.5, "PBEsol": 80.2}}, "lowest_form": {"charge": -3, "net_spin_μB": 0, "structure_in_r²SCAN": {"point_group_within_0.04_Å": "m", "in_words": "One Al has 4 P at 2.34 to 2.43 Å, and lies on a site of In, which in the perfect crystal has 4 neighbours at a mean 2.56 Å. A site of In, which in the perfect crystal has 4 neighbours at a mean 2.56 Å, is empty, with 3 P at 2.24 Å and 1 P at 2.40 Å from its middle. The host's other largest moves are P by 0.32 Å, P by 0.32 Å and P by 0.31 Å.", "nearest_atoms_Å": ["Al -1.45 -1.45 -0.04", "P 2.75 2.75 -1.25", "P 0.17 2.76 1.32", "P 2.76 0.17 1.32", "P -0.01 -0.01 -1.19", "P -2.90 -2.90 -1.35", "P -2.86 -0.11 1.42", "P -0.11 -2.86 1.42"]}, "Bader_charges_and_volumes_in_r²SCAN": "Al +2.17 e and 6.8 Å³; the perfect host's In +0.98 e and 21.6 Å³; the perfect host's P -0.98 e and 30.0 Å³", "elastic_dipole_eV": {"r²SCAN": [-12.9, -12.9, -13.8, 0.2, 0.2, 0.5], "HSE06": [-12.5, -12.5, -13.5, 0.2, 0.2, 0.6], "PBEsol": [-15.2, -15.2, -16.0, 0.2, 0.2, 0.5]}, "relaxation_volume_Å3": {"r²SCAN": -31.0, "HSE06": -29.7, "PBEsol": -37.1}, "relaxation_volume_with_the_Fermi_level_at_the_conduction_band_Å3": {"r²SCAN": -72.0, "HSE06": -72.3, "PBEsol": -75.7}}, "saddle": {"charge": -3, "net_spin_μB": 0, "structure_in_r²SCAN": {"point_group_within_0.04_Å": "m", "in_words": "One Al lies between the sites, with 1 P at 2.28 Å and 2 P at 2.65 Å. A site of In, which in the perfect crystal has 4 neighbours at a mean 2.56 Å, is empty, with 4 P at 2.23 to 2.36 Å from its middle. A site of In, which in the perfect crystal has 4 neighbours at a mean 2.56 Å, is empty, with 3 P at 2.24 to 2.31 Å and 1 P at 3.12 Å from its middle. The host's other largest moves are P by 0.59 Å, P by 0.36 Å, P by 0.36 Å and P by 0.34 Å.", "nearest_atoms_Å": ["Al -0.07 -0.07 0.41", "P -0.37 -0.37 -1.84", "P 2.79 2.79 -1.52", "P -2.76 -2.76 -1.50", "P 0.05 2.64 1.18", "P 2.64 0.05 1.18", "P -2.58 0.05 1.23", "P 0.05 -2.58 1.23"]}, "Bader_charges_and_volumes_in_r²SCAN": "Al +2.01 e and 8.5 Å³", "elastic_dipole_eV": {"r²SCAN": [-17.3, -17.3, -9.4, 0.1, 0.1, -0.9], "HSE06": [-17.2, -17.2, -9.2, 0.1, 0.1, -0.9], "PBEsol": [-18.6, -18.6, -11.7, 0.1, 0.1, -1.0]}, "relaxation_volume_Å3": {"r²SCAN": -34.4, "HSE06": -33.5, "PBEsol": -39.1}, "relaxation_volume_with_the_Fermi_level_at_the_conduction_band_Å3": {"r²SCAN": -75.5, "HSE06": -76.1, "PBEsol": -77.7}}, "hop": {"largest_moves_between_its_ends": "Al by (2.9, 2.9, 0.0) Å", "barrier_eV": {"r²SCAN": 2.17, "HSE06": 2.21, "PBEsol": 1.9}, "migration_dipole_eV": {"r²SCAN": [-4.1, -4.1, 3.8, 0.1, 0.1, -0.9], "HSE06": [-4.3, -4.3, 3.7, 0.1, 0.1, -0.9], "PBEsol": [-3.1, -3.1, 3.7, 0.1, 0.1, -1.0]}, "migration_volume_Å3": {"r²SCAN": -3.4, "HSE06": -3.8, "PBEsol": -2.0}, "slopes_of_the_barrier": {"meV_per_%_of_biaxial_strain": {"(0 0 1)": {"r²SCAN": 123, "HSE06": 126, "PBEsol": 104}, "(0 1 0), (1 0 0)": {"r²SCAN": -42, "HSE06": -40, "PBEsol": -41}}, "meV_per_%_of_strain_under_uniaxial_stress": {"[1 1 0]": {"r²SCAN": 70, "HSE06": 71, "PBEsol": 61}, "[1 -1 0]": {"r²SCAN": 52, "HSE06": 54, "PBEsol": 41}, "[1 0 -1], [0 1 -1]": {"r²SCAN": -20, "HSE06": -19, "PBEsol": -19}, "[0 1 1], [1 0 1]": {"r²SCAN": -21, "HSE06": -21, "PBEsol": -21}}}, "classical_rates_with_an_assumed_prefactor_of_1e13_per_s": {"at_400_°C": {"log10_of_hops_per_s": {"r²SCAN": -3.2, "HSE06": -3.5, "PBEsol": -1.2}, "factor_at_1_GPa_of_pressure": {"r²SCAN": 1.4, "HSE06": 1.5, "PBEsol": 1.2}, "range_of_the_methods_in_decades": 2.3}}}, "agreement_of_the_methods": "Each of the defect's volumes and slopes has 3 methods. Of the 11 that aren't close to zero, they agree on every sign, and their range is a median 13% of the largest size.", "series_in_r²SCAN": {"hydrostatic_pressure": {"volume_change_%": [-1.5, 0.0, 1.5], "pressure_GPa": [1.06, 0.0, -0.99], "lowest_form": {"mean_distance_from_Al_to_its_4_nearest_P_Å": [2.396, 2.408, 2.419], "mean_distance_from_an_empty_site_of_In_to_its_neighbours_Å": [2.236, 2.281, 2.326]}, "saddle": {"mean_distance_from_Al_to_its_1_nearest_P_Å": [2.273, 2.282, 2.29], "mean_distance_from_an_empty_site_of_In_to_its_neighbours_Å": [2.37, 2.398, 2.426]}, "barrier_eV": [2.143, 2.165, 2.186]}, "biaxial_strain_on_(0 0 1)_unless_another_is_named": {"strain_%": [-2.0, -1.0, 0.0, 1.0, 2.0], "stress_GPa": [-1.98, -0.96, 0.0, 0.9, 1.75], "volume_change_per_unit_strain": 0.91, "lowest_form": {"plane": ["(0 1 0)", "(0 1 0)", null, "(0 0 1)", "(0 0 1)"], "mean_distance_from_Al_to_its_4_nearest_P_Å": [2.392, 2.4, 2.408, 2.413, 2.418], "mean_distance_from_an_empty_site_of_In_to_its_neighbours_Å": [2.232, 2.257, 2.281, 2.311, 2.342]}, "saddle": {"plane": ["(0 0 1)", "(0 0 1)", null, "(0 1 0)", "(0 1 0)"], "mean_distance_from_Al_to_its_1_nearest_P_Å": [2.277, 2.282, 2.282, 2.292, 2.3], "mean_distance_from_an_empty_site_of_In_to_its_neighbours_Å": [2.368, 2.381, 2.398, 2.415, 2.434]}, "barrier_eV": [1.939, 2.049, 2.165, 2.121, 2.054]}, "uniaxial_stress_along_[1 1 0]_unless_another_is_named": {"strain_%": [-1.0, 0.0, 1.0], "stress_GPa": [-0.94, 0.0, 0.91], "volume_change_per_unit_strain": 0.45, "lowest_form": {"direction": ["[1 0 -1]", null, "[1 1 0]"], "mean_distance_from_Al_to_its_4_nearest_P_Å": [2.404, 2.408, 2.409], "mean_distance_from_an_empty_site_of_In_to_its_neighbours_Å": [2.269, 2.281, 2.297]}, "saddle": {"direction": ["[1 1 0]", null, "[0 1 1]"], "mean_distance_from_Al_to_its_1_nearest_P_Å": [2.282, 2.282, 2.287], "mean_distance_from_an_empty_site_of_In_to_its_neighbours_Å": [2.386, 2.398, 2.405]}, "barrier_eV": [2.099, 2.165, 2.15]}}, "run_times": ["r²SCAN relaxation and search for lower states of the perfect supercell, in the DFT code (256 atoms): 167 s on 32 vCPUs (AMD EPYC).", "r²SCAN relaxation and search for lower states, in the DFT code (255 atoms): 327 s on 32 vCPUs (Intel Xeon).", "r²SCAN relaxations and searches for lower states under strain of the perfect supercell, in the DFT code, 6 runs (256 atoms): 262 to 529 s each on 32 vCPUs (AMD EPYC).", "r²SCAN relaxations and searches for lower states under strain, in the DFT code (255 atoms): 2,025 s on 32 vCPUs (Intel Xeon).", "r²SCAN saddle search and search for lower states, in the DFT code (255 atoms): 1,733 s on 32 vCPUs (Intel Xeon).", "r²SCAN saddle searches and searches for lower states under strain, in the DFT code (255 atoms): 4,536 s on 32 vCPUs (AMD EPYC).", "HSE06 relaxation and search for lower states of the perfect supercell, in the DFT code (256 atoms): 72 s on one H200.", "HSE06 relaxation and search for lower states, in the DFT code (255 atoms): 66 s on one H200.", "HSE06 saddle search and search for lower states, in the DFT code (255 atoms): 71 s on one H200.", "PBEsol relaxation and search for lower states of the perfect supercell, in the DFT code (256 atoms): 129 s on 32 vCPUs (AMD EPYC).", "PBEsol relaxation and search for lower states, in the DFT code (255 atoms): 204 s on 32 vCPUs (AMD EPYC).", "PBEsol saddle search and search for lower states, in the DFT code (255 atoms): 316 s on 32 vCPUs (Intel Xeon)."]}